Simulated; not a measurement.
{"series": "A free film of tetragonal (P4₂/nmc) ZrO2 with (001) faces, 6 layers of cations thick, at its crystal's own lattice, with n × (O replaced by NH) on each face of the cell", "what_changes": "the number n", "about": "These values are gathered from the members' own records, and the series may have further members that aren't given here. A pair of members is compared in the methods that have both. The methods disagree on it if two put it in opposite orders, each by more than any stated margin, and it's otherwise too close to tell if one is within that margin. Signs are counted likewise. A percentage is null where the mean size is within the margin. Agreement between methods doesn't show that they're right.", "quantities": [{"quantity": "the mean surface energy of its two faces, against free NH3 and H2O at 0 K, in J/m²", "methods_and_checks": ["Single points, in VASP unless another code is named, on r²SCAN+rVV10 structures that the learned potential PET-MAD searched, at 0 K with static nuclei. One-shot HSE06 is HSE06's energy and levels on r²SCAN+rVV10's orbitals, without self-consistency. It hasn't been checked against measurements. A search with twice the effort, from another seed, found a lower form, by over 0.02 J/m², in 3 of 34 films with an ending or moved ions that keep their phase. The largest gain was 0.09 J/m², or 8% of their mean surface energy. The records give the forms so found, but a film with no such start may have missed as much."], "members": [{"member": "n = 1", "note": "The bare film that its change counts from is only metastable, 0.03 J/m² over one that has left the phase, in r²SCAN+rVV10.", "r²SCAN+rVV10": 2.318, "r²SCAN": 2.08, "PBEsol": 1.993, "LDA": 2.279, "one-shot HSE06": 1.917, "HSE06": 1.923}, {"member": "n = 2", "note": "The bare film that its change counts from is only metastable, 0.03 J/m² over one that has left the phase, in r²SCAN+rVV10.", "r²SCAN+rVV10": 3.071, "r²SCAN": 2.861, "PBEsol": 2.634, "LDA": 2.903, "one-shot HSE06": 2.609, "HSE06": 2.613}], "agreement": {"margin": 0.02, "all methods": {"on_each_member's_sign": {"agree": 2, "disagree": 0}, "on_each_pair's_order": {"agree": 1, "disagree": 0}}, "r²SCAN against r²SCAN+rVV10": {"on_each_member's_sign": {"agree": 2, "disagree": 0}, "on_each_pair's_order": {"agree": 1, "disagree": 0}, "mean_difference": -0.224, "mean_absolute_difference_as_percent_of_the_mean_size": 8.3, "mean_absolute_difference_in_changes_between_members_as_percent_of_their_mean_size": 3.7}, "PBEsol against r²SCAN+rVV10": {"on_each_member's_sign": {"agree": 2, "disagree": 0}, "on_each_pair's_order": {"agree": 1, "disagree": 0}, "mean_difference": -0.381, "mean_absolute_difference_as_percent_of_the_mean_size": 14.1, "mean_absolute_difference_in_changes_between_members_as_percent_of_their_mean_size": 14.9}, "LDA against r²SCAN+rVV10": {"on_each_member's_sign": {"agree": 2, "disagree": 0}, "on_each_pair's_order": {"agree": 1, "disagree": 0}, "mean_difference": -0.104, "mean_absolute_difference_as_percent_of_the_mean_size": 3.8, "mean_absolute_difference_in_changes_between_members_as_percent_of_their_mean_size": 17.1}, "one-shot HSE06 against r²SCAN+rVV10": {"on_each_member's_sign": {"agree": 2, "disagree": 0}, "on_each_pair's_order": {"agree": 1, "disagree": 0}, "mean_difference": -0.432, "mean_absolute_difference_as_percent_of_the_mean_size": 16.0, "mean_absolute_difference_in_changes_between_members_as_percent_of_their_mean_size": 8.1}, "HSE06 against r²SCAN+rVV10": {"on_each_member's_sign": {"agree": 2, "disagree": 0}, "on_each_pair's_order": {"agree": 1, "disagree": 0}, "mean_difference": -0.427, "mean_absolute_difference_as_percent_of_the_mean_size": 15.8, "mean_absolute_difference_in_changes_between_members_as_percent_of_their_mean_size": 8.4}}}, {"quantity": "the film's energy over the compound's usual crystal, against free NH3 and H2O at 0 K, in meV per cation", "methods_and_checks": ["Single points, in VASP unless another code is named, on r²SCAN+rVV10 structures that the learned potential PET-MAD searched, at 0 K with static nuclei. One-shot HSE06 is HSE06's energy and levels on r²SCAN+rVV10's orbitals, without self-consistency. It hasn't been checked against measurements. A search with twice the effort, from another seed, found a lower form, by over 0.02 J/m², in 3 of 34 films with an ending or moved ions that keep their phase. The largest gain was 0.09 J/m², or 8% of their mean surface energy. The records give the forms so found, but a film with no such start may have missed as much."], "members": [{"member": "n = 1", "note": "The bare film that its change counts from is only metastable, 0.03 J/m² over one that has left the phase, in r²SCAN+rVV10.", "r²SCAN+rVV10": 684.1, "r²SCAN": 638.9, "PBEsol": 614.4, "LDA": 667.4, "one-shot HSE06": 612.0, "HSE06": 612.4}, {"member": "n = 2", "note": "The bare film that its change counts from is only metastable, 0.03 J/m² over one that has left the phase, in r²SCAN+rVV10.", "r²SCAN+rVV10": 886.5, "r²SCAN": 849.0, "PBEsol": 786.8, "LDA": 835.1, "one-shot HSE06": 797.9, "HSE06": 797.8}], "agreement": {"margin": 3.0, "all methods": {"on_each_member's_sign": {"agree": 2, "disagree": 0}, "on_each_pair's_order": {"agree": 1, "disagree": 0}}, "r²SCAN against r²SCAN+rVV10": {"on_each_member's_sign": {"agree": 2, "disagree": 0}, "on_each_pair's_order": {"agree": 1, "disagree": 0}, "mean_difference": -41.4, "mean_absolute_difference_as_percent_of_the_mean_size": 5.3, "mean_absolute_difference_in_changes_between_members_as_percent_of_their_mean_size": 3.8}, "PBEsol against r²SCAN+rVV10": {"on_each_member's_sign": {"agree": 2, "disagree": 0}, "on_each_pair's_order": {"agree": 1, "disagree": 0}, "mean_difference": -84.7, "mean_absolute_difference_as_percent_of_the_mean_size": 10.8, "mean_absolute_difference_in_changes_between_members_as_percent_of_their_mean_size": 14.8}, "LDA against r²SCAN+rVV10": {"on_each_member's_sign": {"agree": 2, "disagree": 0}, "on_each_pair's_order": {"agree": 1, "disagree": 0}, "mean_difference": -34.1, "mean_absolute_difference_as_percent_of_the_mean_size": 4.3, "mean_absolute_difference_in_changes_between_members_as_percent_of_their_mean_size": 17.1}, "one-shot HSE06 against r²SCAN+rVV10": {"on_each_member's_sign": {"agree": 2, "disagree": 0}, "on_each_pair's_order": {"agree": 1, "disagree": 0}, "mean_difference": -80.4, "mean_absolute_difference_as_percent_of_the_mean_size": 10.2, "mean_absolute_difference_in_changes_between_members_as_percent_of_their_mean_size": 8.2}, "HSE06 against r²SCAN+rVV10": {"on_each_member's_sign": {"agree": 2, "disagree": 0}, "on_each_pair's_order": {"agree": 1, "disagree": 0}, "mean_difference": -80.2, "mean_absolute_difference_as_percent_of_the_mean_size": 10.2, "mean_absolute_difference_in_changes_between_members_as_percent_of_their_mean_size": 8.4}}}, {"quantity": "the film's gap, in eV", "methods_and_checks": ["Single points, in VASP unless another code is named, on r²SCAN+rVV10 structures that the learned potential PET-MAD searched, at 0 K with static nuclei. One-shot HSE06 is HSE06's energy and levels on r²SCAN+rVV10's orbitals, without self-consistency. The crystals' ionisation energies in HSE06, one-shot or self-consistent, against 9 from photoemission on oxides and GaN: 7% off on average (our mark is 10%), and 3 are too large in size; the changes between them are 71% off (mark 50%), and 24 of 27 go the right way. This missed our marks. A search with twice the effort, from another seed, found a lower form, by over 0.02 J/m², in 3 of 34 films with an ending or moved ions that keep their phase. The largest gain was 0.09 J/m², or 8% of their mean surface energy. The records give the forms so found, but a film with no such start may have missed as much. With hydrogen on the faces, the levels depend on which of several nearly tied arrangements is lowest. In 33 of our first 94 watered films with several forms, those within 0.1 eV of each other differed by over 0.5 eV in the vacuum's step, and by up to 1.9 eV, or 30% of an ionisation energy. One-shot gaps are wider than self-consistent ones by 10% in TiO2, 32% in CeO2, and within 5% of them in our other compounds that had both."], "members": [{"member": "n = 1", "note": "The bare film that its change counts from is only metastable, 0.03 J/m² over one that has left the phase, in r²SCAN+rVV10.", "r²SCAN+rVV10": 3.03, "one-shot HSE06": 4.01, "HSE06": 3.92}, {"member": "n = 2", "note": "The bare film that its change counts from is only metastable, 0.03 J/m² over one that has left the phase, in r²SCAN+rVV10.", "r²SCAN+rVV10": 3.09, "one-shot HSE06": 4.06, "HSE06": 3.98}], "agreement": {"margin": 0.05, "all methods": {"on_each_member's_sign": {"agree": 2, "disagree": 0}, "on_each_pair's_order": {"agree": 0, "disagree": 0, "too_close_to_tell": 1}}, "one-shot HSE06 against r²SCAN+rVV10": {"on_each_member's_sign": {"agree": 2, "disagree": 0}, "on_each_pair's_order": {"agree": 0, "disagree": 0, "too_close_to_tell": 1}, "mean_difference": 0.975, "mean_absolute_difference_as_percent_of_the_mean_size": 31.9, "mean_absolute_difference_in_changes_between_members_as_percent_of_their_mean_size": 16.7}, "HSE06 against r²SCAN+rVV10": {"on_each_member's_sign": {"agree": 2, "disagree": 0}, "on_each_pair's_order": {"agree": 1, "disagree": 0}, "mean_difference": 0.89, "mean_absolute_difference_as_percent_of_the_mean_size": 29.1, "mean_absolute_difference_in_changes_between_members_as_percent_of_their_mean_size": 0.0}}}, {"quantity": "the crystal's ionisation energy through the film's faces, as their mean, in eV", "methods_and_checks": ["Single points, in VASP unless another code is named, on r²SCAN+rVV10 structures that the learned potential PET-MAD searched, at 0 K with static nuclei. One-shot HSE06 is HSE06's energy and levels on r²SCAN+rVV10's orbitals, without self-consistency. The crystals' ionisation energies in HSE06, one-shot or self-consistent, against 9 from photoemission on oxides and GaN: 7% off on average (our mark is 10%), and 3 are too large in size; the changes between them are 71% off (mark 50%), and 24 of 27 go the right way. This missed our marks. A search with twice the effort, from another seed, found a lower form, by over 0.02 J/m², in 3 of 34 films with an ending or moved ions that keep their phase. The largest gain was 0.09 J/m², or 8% of their mean surface energy. The records give the forms so found, but a film with no such start may have missed as much. With hydrogen on the faces, the levels depend on which of several nearly tied arrangements is lowest. In 33 of our first 94 watered films with several forms, those within 0.1 eV of each other differed by over 0.5 eV in the vacuum's step, and by up to 1.9 eV, or 30% of an ionisation energy. One-shot gaps are wider than self-consistent ones by 10% in TiO2, 32% in CeO2, and within 5% of them in our other compounds that had both."], "members": [{"member": "n = 1", "note": "The bare film that its change counts from is only metastable, 0.03 J/m² over one that has left the phase, in r²SCAN+rVV10.", "r²SCAN+rVV10": 7.13, "one-shot HSE06": 7.86, "HSE06": 7.87}, {"member": "n = 2", "note": "The bare film that its change counts from is only metastable, 0.03 J/m² over one that has left the phase, in r²SCAN+rVV10.", "r²SCAN+rVV10": 6.16, "one-shot HSE06": 6.88, "HSE06": 6.81}], "agreement": {"margin": 0.05, "all methods": {"on_each_member's_sign": {"agree": 2, "disagree": 0}, "on_each_pair's_order": {"agree": 1, "disagree": 0}}, "one-shot HSE06 against r²SCAN+rVV10": {"on_each_member's_sign": {"agree": 2, "disagree": 0}, "on_each_pair's_order": {"agree": 1, "disagree": 0}, "mean_difference": 0.725, "mean_absolute_difference_as_percent_of_the_mean_size": 10.9, "mean_absolute_difference_in_changes_between_members_as_percent_of_their_mean_size": 1.0}, "HSE06 against r²SCAN+rVV10": {"on_each_member's_sign": {"agree": 2, "disagree": 0}, "on_each_pair's_order": {"agree": 1, "disagree": 0}, "mean_difference": 0.695, "mean_absolute_difference_as_percent_of_the_mean_size": 10.5, "mean_absolute_difference_in_changes_between_members_as_percent_of_their_mean_size": 9.3}}}, {"quantity": "the energy of the change from the bare film, against free NH3 and H2O at 0 K, in eV for each (O replaced by NH)", "methods_and_checks": ["Single points, in VASP unless another code is named, on r²SCAN+rVV10 structures that the learned potential PET-MAD searched, at 0 K with static nuclei. One-shot HSE06 is HSE06's energy and levels on r²SCAN+rVV10's orbitals, without self-consistency. It hasn't been checked against measurements. A search with twice the effort, from another seed, found a lower form, by over 0.02 J/m², in 3 of 34 films with an ending or moved ions that keep their phase. The largest gain was 0.09 J/m², or 8% of their mean surface energy. The records give the forms so found, but a film with no such start may have missed as much."], "members": [{"member": "n = 1", "note": "The bare film that its change counts from is only metastable, 0.03 J/m² over one that has left the phase, in r²SCAN+rVV10.", "r²SCAN+rVV10": 1.08, "r²SCAN": 1.121, "PBEsol": 1.031, "LDA": 0.992, "one-shot HSE06": 1.045, "HSE06": 1.049}, {"member": "n = 2", "note": "The bare film that its change counts from is only metastable, 0.03 J/m² over one that has left the phase, in r²SCAN+rVV10.", "r²SCAN+rVV10": 1.147, "r²SCAN": 1.191, "PBEsol": 1.032, "LDA": 0.999, "one-shot HSE06": 1.08, "HSE06": 1.081}], "agreement": {"margin": 0.03, "all methods": {"on_each_member's_sign": {"agree": 2, "disagree": 0}, "on_each_pair's_order": {"agree": 0, "disagree": 0, "too_close_to_tell": 1}}, "r²SCAN against r²SCAN+rVV10": {"on_each_member's_sign": {"agree": 2, "disagree": 0}, "on_each_pair's_order": {"agree": 1, "disagree": 0}, "mean_difference": 0.0425, "mean_absolute_difference_as_percent_of_the_mean_size": 3.8, "mean_absolute_difference_in_changes_between_members_as_percent_of_their_mean_size": 4.5}, "PBEsol against r²SCAN+rVV10": {"on_each_member's_sign": {"agree": 2, "disagree": 0}, "on_each_pair's_order": {"agree": 0, "disagree": 0, "too_close_to_tell": 1}, "mean_difference": -0.082, "mean_absolute_difference_as_percent_of_the_mean_size": 7.4, "mean_absolute_difference_in_changes_between_members_as_percent_of_their_mean_size": 98.5}, "LDA against r²SCAN+rVV10": {"on_each_member's_sign": {"agree": 2, "disagree": 0}, "on_each_pair's_order": {"agree": 0, "disagree": 0, "too_close_to_tell": 1}, "mean_difference": -0.118, "mean_absolute_difference_as_percent_of_the_mean_size": 10.6, "mean_absolute_difference_in_changes_between_members_as_percent_of_their_mean_size": 89.6}, "one-shot HSE06 against r²SCAN+rVV10": {"on_each_member's_sign": {"agree": 2, "disagree": 0}, "on_each_pair's_order": {"agree": 1, "disagree": 0}, "mean_difference": -0.051, "mean_absolute_difference_as_percent_of_the_mean_size": 4.6, "mean_absolute_difference_in_changes_between_members_as_percent_of_their_mean_size": 47.8}, "HSE06 against r²SCAN+rVV10": {"on_each_member's_sign": {"agree": 2, "disagree": 0}, "on_each_pair's_order": {"agree": 1, "disagree": 0}, "mean_difference": -0.0485, "mean_absolute_difference_as_percent_of_the_mean_size": 4.4, "mean_absolute_difference_in_changes_between_members_as_percent_of_their_mean_size": 52.2}}}, {"quantity": "the mean surface stress, in N/m", "methods_and_checks": ["Single points, in VASP unless another code is named, on r²SCAN+rVV10 structures that the learned potential PET-MAD searched, at 0 K with static nuclei. One-shot HSE06 is HSE06's energy and levels on r²SCAN+rVV10's orbitals, without self-consistency. It hasn't been checked against measurements. A search with twice the effort, from another seed, found a lower form, by over 0.02 J/m², in 3 of 34 films with an ending or moved ions that keep their phase. The largest gain was 0.09 J/m², or 8% of their mean surface energy. The records give the forms so found, but a film with no such start may have missed as much."], "members": [{"member": "n = 1", "note": "The bare film that its change counts from is only metastable, 0.03 J/m² over one that has left the phase, in r²SCAN+rVV10.", "r²SCAN+rVV10": 1.17}, {"member": "n = 2", "note": "The bare film that its change counts from is only metastable, 0.03 J/m² over one that has left the phase, in r²SCAN+rVV10.", "r²SCAN+rVV10": -1.46}]}]}